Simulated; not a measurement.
{"formula": "Ag7NbS6", "space_group": "Pc", "property": "spin–orbit splittings at the band edges", "method": {"name": "r²SCAN with spin–orbit coupling", "program": "dft", "known_error": "In our tests on 11 semiconductors with no atom heavier than tellurium, r²SCAN's split-off energies were typically 5% under the measured ones (in Carrier and Wei, arXiv:cond-mat/0403409), while its gaps are usually too narrow, and its spin splittings have had only one test against measurement (Sakano et al., arXiv:1205.3005)."}, "notes": ["The bands, and so the gap, were made self-consistent with spin–orbit coupling, with no atom moved.", "Coordinates of k are in the reciprocal axes of the conventional cell.", "The remaining notes are on the crystal's structure and ground state.", "r²SCAN puts Cu's and Ag's filled d levels too high, so such a compound's gap is typically 0.6 to 1.1 eV too narrow, and can close."], "caution": "The crystal's structure or ground state is in some doubt; see the notes after the results.", "structure": {"cell": {"a": 7.598, "b": 7.315, "c": 13.208, "beta": 125.82}, "sites": [["Ag", "2a", 0, 0.0079, 0], ["Ag", "2a", 0.1468, 0.417, 0.7854], ["Ag", "2a", 0.3162, 0.4511, 0.6336], ["Ag", "2a", 0.4024, 0.16, 0.2181], ["Ag", "2a", 0.416, 0.0613, 0.9904], ["Ag", "2a", 0.6742, 0.1464, 0.7293], ["Ag", "2a", 0.7911, 0.3722, 0.9389], ["Nb", "2a", 0.6815, 0.2569, 0.5015], ["S", "2a", 0.1736, 0.2915, -0.0099], ["S", "2a", 0.3077, 0.2479, 0.3751], ["S", "2a", 0.4223, 0.2085, 0.782], ["S", "2a", 0.808, 0.2722, 0.3776], ["S", "2a", 0.765, 0.4846, 0.118], ["S", "2a", 0.8312, 0.0017, 0.6318]], "relaxed_in": "r²SCAN", "starting_structure": "a calculated one from the Materials Project"}, "values": {"r²SCAN_gap_without_the_coupling_eV": 1.18, "r²SCAN_gap_with_the_coupling_eV": 1.17, "valence_top_at": "near k = (0, 0, 0.04)", "conduction_bottom_at": "Γ", "valence_spin_splitting_meV": 6, "valence_spin_splitting_coefficient_α_eV_Å": 0.12, "conduction_spin_splitting_meV": 0, "conduction_spin_splitting_coefficient_α_eV_Å": "under 0.05"}, "ground_state": {"method": "r²SCAN", "program": "dft", "energy_above_hull_meV_per_atom": 29, "magnetic_order": "none"}, "notes_on_the_results": {"notes": ["Without the coupling, neither edge is a threefold level that lies clear of the other bands, so no split-off energy is given.", "Spins at the valence edge: the band's two branches lie 5.6 meV apart. The edge lies 0.024 Å⁻¹ from Γ, where time reversal makes them meet, and 1.6 meV higher than the band there. Near Γ they part by 2αk, with a linear coefficient α of 0.12 eV Å along [3 0 2], under 0.05 along [0 1 0], and next to nothing at right angles to both. The spins keep mostly to one axis, along [0 1 0]. Their component along it makes up 92% of their squared length, with each direction of k weighted by its splitting squared. Rashba's pattern makes up 75% of the spins' squared length, with the same weights.", "Spins at the conduction edge: the band's two branches lie within 1 meV of each other. Near Γ they have no splitting that is linear in k, or one with a coefficient under 0.05 eV Å. The fit gives about 0.031, which is too small to be resolved here.", "The remaining notes are on the crystal's structure and ground state.", "The crystal's relaxation moved far from the starting structure."]}, "run_times": {"this_property": ["r²SCAN+SOC single point with band energies (28 atoms, 18 k-points, with a search for the band edges over many further k-points): 4.4 min on 16 vCPUs (AMD EPYC)."]}}